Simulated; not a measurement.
{"formula": "C4H9NaO7", "space_group": "P-1", "property": "infrared spectrum", "method": {"name": "r²SCAN+rVV10, from the harmonic vibrations at Γ and the Born charges, with the response to a field in r²SCAN", "program": "dft", "known_error": "In our tests of r²SCAN on 200 measured infrared and Raman lines of 41 crystals, half of the frequencies were within 1.6% and nine in ten within 7%, soft ones worst, but no intensity was compared with a measurement."}, "notes": ["By symmetry, the optical modes are 63Ag, seen in Raman spectra alone; and 60Au, seen in infrared spectra alone.", "Only a few kinds of bond are examined in naming a mode's motion, so it may also stretch others.", "The lines are at their harmonic, transverse frequencies. Stability away from Γ wasn't calculated. Intensities are areas, averaged over directions and for a mole of the formula as it's written. A relative one has the largest as 100, and is null where symmetry forbids the line. Only the main shares of the kinetic energy are given.", "The remaining notes are on the crystal's structure and ground state.", "The gap in r²SCAN+rVV10 is typically 20 to 30% too narrow, by our tests."], "caution": "Some of these results are doubtful; see the notes after them.", "values": {"infrared_active_lines": 60, "strongest_line_cm-1": 3438, "its_intensity_km_per_mol": 2079, "total_intensity_km_per_mol": 14685, "highest_polar_longitudinal_frequency_cm-1": 3663, "lines": [{"frequency_cm-1": 54, "symmetry": "Ag", "relative_intensity": null, "raman_active": true, "kinetic_energy": "O 64%, C 31%", "motion": "shifts C₄H₃O₄ groups"}, {"frequency_cm-1": 56, "symmetry": "Au", "relative_intensity": 0, "raman_active": false, "kinetic_energy": "O 53%, C 27%"}, {"frequency_cm-1": 68, "symmetry": "Ag", "relative_intensity": null, "raman_active": true, "kinetic_energy": "O 65%, C 26%", "motion": "turns C₄H₃O₄ groups"}, {"frequency_cm-1": 75, "symmetry": "Ag", "relative_intensity": null, "raman_active": true, "kinetic_energy": "O 64%, C 29%"}, {"frequency_cm-1": 85, "symmetry": "Au", "relative_intensity": 0, "raman_active": false, "kinetic_energy": "O 65%, C 16%"}, {"frequency_cm-1": 92, "symmetry": "Ag", "relative_intensity": null, "raman_active": true, "kinetic_energy": "O 70%, C 19%"}, {"frequency_cm-1": 103, "symmetry": "Au", "relative_intensity": 1, "raman_active": false, "kinetic_energy": "O 44%, C 40%", "motion": "turns C₄H₃O₄ groups"}, {"frequency_cm-1": 108, "symmetry": "Ag", "relative_intensity": null, "raman_active": true, "kinetic_energy": "O 69%, Na 22%", "motion": "shifts H₂O groups"}, {"frequency_cm-1": 111, "symmetry": "Au", "relative_intensity": 0, "raman_active": false, "kinetic_energy": "O 67%, C 18%"}, {"frequency_cm-1": 115, "symmetry": "Ag", "relative_intensity": null, "raman_active": true, "kinetic_energy": "O 74%"}, {"frequency_cm-1": 118, "symmetry": "Au", "relative_intensity": 1, "raman_active": false, "kinetic_energy": "O 72%, Na 16%"}, {"frequency_cm-1": 120, "symmetry": "Ag", "relative_intensity": null, "raman_active": true, "kinetic_energy": "O 56%, C 29%"}, {"frequency_cm-1": 128, "symmetry": "Au", "relative_intensity": 0, "raman_active": false, "kinetic_energy": "O 79%, C 17%", "motion": "turns C₄H₃O₄ groups"}, {"frequency_cm-1": 133, "symmetry": "Ag", "relative_intensity": null, "raman_active": true, "kinetic_energy": "O 74%"}, {"frequency_cm-1": 139, "symmetry": "Au", "relative_intensity": 1, "raman_active": false, "kinetic_energy": "O 65%, Na 26%", "motion": "shifts H₂O groups"}, {"frequency_cm-1": 141, "symmetry": "Ag", "relative_intensity": null, "raman_active": true, "kinetic_energy": "O 70%, C 16%"}, {"frequency_cm-1": 146, "symmetry": "Ag", "relative_intensity": null, "raman_active": true, "kinetic_energy": "O 72%, Na 17%"}, {"frequency_cm-1": 160, "symmetry": "Ag", "relative_intensity": null, "raman_active": true, "kinetic_energy": "O 56%, C 34%"}, {"frequency_cm-1": 161, "symmetry": "Ag", "relative_intensity": null, "raman_active": true, "kinetic_energy": "O 84%", "motion": "shifts H₂O groups"}, {"frequency_cm-1": 166, "symmetry": "Au", "relative_intensity": 0, "raman_active": false, "kinetic_energy": "O 77%", "motion": "shifts H₂O groups"}, {"frequency_cm-1": 174, "symmetry": "Au", "relative_intensity": 2, "raman_active": false, "kinetic_energy": "O 84%"}, {"frequency_cm-1": 184, "symmetry": "Au", "relative_intensity": 2, "raman_active": false, "kinetic_energy": "O 78%, Na 17%"}, {"frequency_cm-1": 187, "symmetry": "Ag", "relative_intensity": null, "raman_active": true, "kinetic_energy": "O 57%, Na 33%"}, {"frequency_cm-1": 200, "symmetry": "Ag", "relative_intensity": null, "raman_active": true, "kinetic_energy": "O 61%, Na 30%"}, {"frequency_cm-1": 208, "symmetry": "Au", "relative_intensity": 0, "raman_active": false, "kinetic_energy": "O 75%, Na 17%", "motion": "shifts H₂O groups"}, {"frequency_cm-1": 214, "symmetry": "Au", "relative_intensity": 1, "raman_active": false, "kinetic_energy": "O 81%", "motion": "shifts H₂O groups"}, {"frequency_cm-1": 220, "symmetry": "Ag", "relative_intensity": null, "raman_active": true, "kinetic_energy": "O 75%", "motion": "shifts H₂O groups"}, {"frequency_cm-1": 227, "symmetry": "Ag", "relative_intensity": null, "raman_active": true, "kinetic_energy": "O 57%, Na 36%"}, {"frequency_cm-1": 232, "symmetry": "Au", "relative_intensity": 3, "raman_active": false, "kinetic_energy": "O 62%, Na 29%", "motion": "shifts H₂O groups"}, {"frequency_cm-1": 236, "symmetry": "Ag", "relative_intensity": null, "raman_active": true, "kinetic_energy": "O 80%", "motion": "shifts H₂O groups"}, {"frequency_cm-1": 244, "symmetry": "Au", "relative_intensity": 0, "raman_active": false, "kinetic_energy": "O 72%, Na 18%", "motion": "shifts H₂O groups"}, {"frequency_cm-1": 246, "symmetry": "Au", "relative_intensity": 2, "raman_active": false, "kinetic_energy": "O 78%", "motion": "shifts H₂O groups"}, {"frequency_cm-1": 258, "symmetry": "Ag", "relative_intensity": null, "raman_active": true, "kinetic_energy": "O 77%", "motion": "shifts H₂O groups"}, {"frequency_cm-1": 281, "symmetry": "Au", "relative_intensity": 1, "raman_active": false, "kinetic_energy": "O 59%, Na 28%", "motion": "shifts H₂O groups"}, {"frequency_cm-1": 283, "symmetry": "Ag", "relative_intensity": null, "raman_active": true, "kinetic_energy": "O 56%, Na 33%", "motion": "shifts H₂O groups"}, {"frequency_cm-1": 290, "symmetry": "Ag", "relative_intensity": null, "raman_active": true, "kinetic_energy": "O 54%, Na 23%"}, {"frequency_cm-1": 294, "symmetry": "Ag", "relative_intensity": null, "raman_active": true, "kinetic_energy": "C 55%, O 27%", "motion": "bends C₄H₃O₄ groups"}, {"frequency_cm-1": 296, "symmetry": "Au", "relative_intensity": 0, "raman_active": false, "kinetic_energy": "O 54%, Na 27%"}, {"frequency_cm-1": 313, "symmetry": "Au", "relative_intensity": 0, "raman_active": false, "kinetic_energy": "C 61%, O 21%", "motion": "bends C₄H₃O₄ groups"}, {"frequency_cm-1": 328, "symmetry": "Ag", "relative_intensity": null, "raman_active": true, "kinetic_energy": "O 75%, C 20%", "motion": "bends C₄H₃O₄ groups"}, {"frequency_cm-1": 336, "symmetry": "Au", "relative_intensity": 2, "raman_active": false, "kinetic_energy": "O 74%, C 20%", "motion": "bends C₄H₃O₄ groups"}, {"frequency_cm-1": 356, "symmetry": "Ag", "relative_intensity": null, "raman_active": true, "kinetic_energy": "O 75%, C 17%", "motion": "bends C₄H₃O₄ groups"}, {"frequency_cm-1": 364, "symmetry": "Au", "relative_intensity": 2, "raman_active": false, "kinetic_energy": "O 75%, C 16%", "motion": "bends C₄H₃O₄ groups"}, {"frequency_cm-1": 429, "symmetry": "Au", "relative_intensity": 0, "raman_active": false, "kinetic_energy": "O 77%, C 20%", "motion": "bends C₄H₃O₄ groups"}, {"frequency_cm-1": 433, "symmetry": "Ag", "relative_intensity": null, "raman_active": true, "kinetic_energy": "O 77%, C 19%", "motion": "bends C₄H₃O₄ groups"}, {"frequency_cm-1": 486, "symmetry": "Ag", "relative_intensity": null, "raman_active": true, "kinetic_energy": "H 95%", "motion": "turns H₂O groups"}, {"frequency_cm-1": 501, "symmetry": "Au", "relative_intensity": 7, "raman_active": false, "kinetic_energy": "H 94%", "motion": "turns H₂O groups"}, {"frequency_cm-1": 553, "symmetry": "Ag", "relative_intensity": null, "raman_active": true, "kinetic_energy": "H 95%", "motion": "turns H₂O groups"}, {"frequency_cm-1": 559, "symmetry": "Au", "relative_intensity": 4, "raman_active": false, "kinetic_energy": "H 92%", "motion": "turns H₂O groups"}, {"frequency_cm-1": 580, "symmetry": "Au", "relative_intensity": 6, "raman_active": false, "kinetic_energy": "H 85%", "motion": "turns H₂O groups"}, {"frequency_cm-1": 594, "symmetry": "Ag", "relative_intensity": null, "raman_active": true, "kinetic_energy": "H 93%", "motion": "turns H₂O groups"}, {"frequency_cm-1": 597, "symmetry": "Au", "relative_intensity": 3, "raman_active": false, "kinetic_energy": "H 54%, C 34%", "motion": "bends C₄H₃O₄ groups"}, {"frequency_cm-1": 608, "symmetry": "Ag", "relative_intensity": null, "raman_active": true, "kinetic_energy": "H 50%, C 33%, O 17%", "motion": "bends C₄H₃O₄ groups"}, {"frequency_cm-1": 611, "symmetry": "Ag", "relative_intensity": null, "raman_active": true, "kinetic_energy": "H 61%, C 22%, O 17%"}, {"frequency_cm-1": 612, "symmetry": "Au", "relative_intensity": 12, "raman_active": false, "kinetic_energy": "H 56%, O 26%, C 18%"}, {"frequency_cm-1": 623, "symmetry": "Ag", "relative_intensity": null, "raman_active": true, "kinetic_energy": "H 43%, O 33%, C 24%", "motion": "bends C₄H₃O₄ groups"}, {"frequency_cm-1": 626, "symmetry": "Au", "relative_intensity": 6, "raman_active": false, "kinetic_energy": "H 49%, O 32%, C 19%"}, {"frequency_cm-1": 654, "symmetry": "Au", "relative_intensity": 9, "raman_active": false, "kinetic_energy": "H 52%, O 28%, C 20%"}, {"frequency_cm-1": 658, "symmetry": "Ag", "relative_intensity": null, "raman_active": true, "kinetic_energy": "O 42%, C 36%, H 22%", "motion": "bends C₄H₃O₄ groups"}, {"frequency_cm-1": 666, "symmetry": "Ag", "relative_intensity": null, "raman_active": true, "kinetic_energy": "H 85%", "motion": "turns H₂O groups"}, {"frequency_cm-1": 673, "symmetry": "Au", "relative_intensity": 4, "raman_active": false, "kinetic_energy": "H 56%, O 22%, C 22%"}, {"frequency_cm-1": 725, "symmetry": "Au", "relative_intensity": 1, "raman_active": false, "kinetic_energy": "H 94%", "motion": "turns H₂O groups"}, {"frequency_cm-1": 740, "symmetry": "Ag", "relative_intensity": null, "raman_active": true, "kinetic_energy": "H 94%", "motion": "turns H₂O groups"}, {"frequency_cm-1": 744, "symmetry": "Au", "relative_intensity": 10, "raman_active": false, "kinetic_energy": "H 90%", "motion": "turns H₂O groups"}, {"frequency_cm-1": 749, "symmetry": "Ag", "relative_intensity": null, "raman_active": true, "kinetic_energy": "H 91%", "motion": "turns H₂O groups"}, {"frequency_cm-1": 773, "symmetry": "Au", "relative_intensity": 6, "raman_active": false, "kinetic_energy": "H 92%", "motion": "turns H₂O groups"}, {"frequency_cm-1": 783, "symmetry": "Ag", "relative_intensity": null, "raman_active": true, "kinetic_energy": "H 89%", "motion": "turns H₂O groups"}, {"frequency_cm-1": 805, "symmetry": "Ag", "relative_intensity": null, "raman_active": true, "kinetic_energy": "C 83%", "motion": "bends C₄H₃O₄ groups"}, {"frequency_cm-1": 817, "symmetry": "Ag", "relative_intensity": null, "raman_active": true, "kinetic_energy": "C 52%, O 39%", "motion": "bends C₄H₃O₄ groups"}, {"frequency_cm-1": 819, "symmetry": "Au", "relative_intensity": 0, "raman_active": false, "kinetic_energy": "C 62%, O 31%", "motion": "bends C₄H₃O₄ groups"}, {"frequency_cm-1": 820, "symmetry": "Au", "relative_intensity": 0, "raman_active": false, "kinetic_energy": "C 73%, O 20%", "motion": "bends C₄H₃O₄ groups"}, {"frequency_cm-1": 855, "symmetry": "Au", "relative_intensity": 4, "raman_active": false, "kinetic_energy": "H 96%", "motion": "turns H₂O groups"}, {"frequency_cm-1": 880, "symmetry": "Au", "relative_intensity": 5, "raman_active": false, "kinetic_energy": "C 56%, H 40%", "motion": "bends C₄H₃O₄ groups"}, {"frequency_cm-1": 897, "symmetry": "Ag", "relative_intensity": null, "raman_active": true, "kinetic_energy": "C 49%, H 47%", "motion": "bends C₄H₃O₄ groups"}, {"frequency_cm-1": 904, "symmetry": "Au", "relative_intensity": 0, "raman_active": false, "kinetic_energy": "O 58%, C 35%", "motion": "stretches C–C"}, {"frequency_cm-1": 904, "symmetry": "Ag", "relative_intensity": null, "raman_active": true, "kinetic_energy": "H 74%, O 15%", "motion": "turns H₂O groups"}, {"frequency_cm-1": 909, "symmetry": "Ag", "relative_intensity": null, "raman_active": true, "kinetic_energy": "O 48%, C 30%, H 22%"}, {"frequency_cm-1": 966, "symmetry": "Ag", "relative_intensity": null, "raman_active": true, "kinetic_energy": "C 42%, O 41%, H 17%", "motion": "stretches C–C"}, {"frequency_cm-1": 967, "symmetry": "Au", "relative_intensity": 0, "raman_active": false, "kinetic_energy": "O 42%, C 42%, H 17%", "motion": "stretches C–C"}, {"frequency_cm-1": 1041, "symmetry": "Ag", "relative_intensity": null, "raman_active": true, "kinetic_energy": "H 80%, C 20%", "motion": "bends C₄H₃O₄ groups"}, {"frequency_cm-1": 1046, "symmetry": "Au", "relative_intensity": 0, "raman_active": false, "kinetic_energy": "H 80%, C 20%", "motion": "bends C₄H₃O₄ groups"}, {"frequency_cm-1": 1098, "symmetry": "Au", "relative_intensity": 7, "raman_active": false, "kinetic_energy": "H 96%", "motion": "bends C₄H₃O₄ groups"}, {"frequency_cm-1": 1135, "symmetry": "Ag", "relative_intensity": null, "raman_active": true, "kinetic_energy": "H 96%", "motion": "bends C₄H₃O₄ groups"}, {"frequency_cm-1": 1226, "symmetry": "Au", "relative_intensity": 6, "raman_active": false, "kinetic_energy": "H 82%", "motion": "bends C₄H₃O₄ groups"}, {"frequency_cm-1": 1228, "symmetry": "Ag", "relative_intensity": null, "raman_active": true, "kinetic_energy": "H 82%", "motion": "bends C₄H₃O₄ groups"}, {"frequency_cm-1": 1323, "symmetry": "Ag", "relative_intensity": null, "raman_active": true, "kinetic_energy": "C 49%, O 31%, H 20%", "motion": "stretches C–O"}, {"frequency_cm-1": 1324, "symmetry": "Au", "relative_intensity": 0, "raman_active": false, "kinetic_energy": "C 49%, O 31%, H 20%", "motion": "stretches C–O"}, {"frequency_cm-1": 1384, "symmetry": "Au", "relative_intensity": 6, "raman_active": false, "kinetic_energy": "C 46%, H 35%, O 19%"}, {"frequency_cm-1": 1385, "symmetry": "Ag", "relative_intensity": null, "raman_active": true, "kinetic_energy": "C 47%, H 36%, O 17%"}, {"frequency_cm-1": 1419, "symmetry": "Au", "relative_intensity": 4, "raman_active": false, "kinetic_energy": "C 48%, H 35%, O 17%"}, {"frequency_cm-1": 1420, "symmetry": "Ag", "relative_intensity": null, "raman_active": true, "kinetic_energy": "C 50%, H 32%, O 18%"}, {"frequency_cm-1": 1553, "symmetry": "Ag", "relative_intensity": null, "raman_active": true, "kinetic_energy": "C 65%, O 24%", "motion": "stretches C–O antisymmetrically"}, {"frequency_cm-1": 1557, "symmetry": "Au", "relative_intensity": 79, "raman_active": false, "kinetic_energy": "C 64%, O 24%", "motion": "stretches C–O antisymmetrically"}, {"frequency_cm-1": 1580, "symmetry": "Ag", "relative_intensity": null, "raman_active": true, "kinetic_energy": "H 63%, C 19%, O 17%", "motion": "bends C₄H₃O₄ groups"}, {"frequency_cm-1": 1585, "symmetry": "Au", "relative_intensity": 36, "raman_active": false, "kinetic_energy": "H 50%, C 29%, O 20%"}, {"frequency_cm-1": 1651, "symmetry": "Ag", "relative_intensity": null, "raman_active": true, "kinetic_energy": "C 86%", "motion": "stretches C–C antisymmetrically"}, {"frequency_cm-1": 1652, "symmetry": "Au", "relative_intensity": 6, "raman_active": false, "kinetic_energy": "C 76%, H 20%", "motion": "stretches C–C antisymmetrically"}, {"frequency_cm-1": 1665, "symmetry": "Au", "relative_intensity": 8, "raman_active": false, "kinetic_energy": "H 87%", "motion": "bends H₂O groups"}, {"frequency_cm-1": 1678, "symmetry": "Ag", "relative_intensity": null, "raman_active": true, "kinetic_energy": "H 92%", "motion": "bends H₂O groups"}, {"frequency_cm-1": 1682, "symmetry": "Ag", "relative_intensity": null, "raman_active": true, "kinetic_energy": "H 92%", "motion": "bends H₂O groups"}, {"frequency_cm-1": 1685, "symmetry": "Au", "relative_intensity": 11, "raman_active": false, "kinetic_energy": "H 91%", "motion": "bends H₂O groups"}, {"frequency_cm-1": 1697, "symmetry": "Ag", "relative_intensity": null, "raman_active": true, "kinetic_energy": "H 88%", "motion": "bends H₂O groups"}, {"frequency_cm-1": 1699, "symmetry": "Au", "relative_intensity": 7, "raman_active": false, "kinetic_energy": "H 91%", "motion": "bends H₂O groups"}, {"frequency_cm-1": 1720, "symmetry": "Au", "relative_intensity": 16, "raman_active": false, "kinetic_energy": "C 55%, H 28%, O 17%", "motion": "stretches C–O"}, {"frequency_cm-1": 1739, "symmetry": "Ag", "relative_intensity": null, "raman_active": true, "kinetic_energy": "C 54%, H 27%, O 19%", "motion": "stretches C–O"}, {"frequency_cm-1": 2173, "symmetry": "Ag", "relative_intensity": null, "raman_active": true, "kinetic_energy": "H 85%", "motion": "stretches O–H"}, {"frequency_cm-1": 2242, "symmetry": "Au", "relative_intensity": 74, "raman_active": false, "kinetic_energy": "H 87%", "motion": "stretches O–H"}, {"frequency_cm-1": 3141, "symmetry": "Ag", "relative_intensity": null, "raman_active": true, "kinetic_energy": "H 92%", "motion": "stretches C–H"}, {"frequency_cm-1": 3142, "symmetry": "Au", "relative_intensity": 0, "raman_active": false, "kinetic_energy": "H 92%", "motion": "stretches C–H"}, {"frequency_cm-1": 3160, "symmetry": "Au", "relative_intensity": 0, "raman_active": false, "kinetic_energy": "H 92%", "motion": "stretches C–H"}, {"frequency_cm-1": 3161, "symmetry": "Ag", "relative_intensity": null, "raman_active": true, "kinetic_energy": "H 92%", "motion": "stretches C–H"}, {"frequency_cm-1": 3368, "symmetry": "Ag", "relative_intensity": null, "raman_active": true, "kinetic_energy": "H 94%", "motion": "stretches O–H"}, {"frequency_cm-1": 3370, "symmetry": "Au", "relative_intensity": 91, "raman_active": false, "kinetic_energy": "H 95%", "motion": "stretches O–H"}, {"frequency_cm-1": 3437, "symmetry": "Ag", "relative_intensity": null, "raman_active": true, "kinetic_energy": "H 93%", "motion": "stretches O–H antisymmetrically"}, {"frequency_cm-1": 3438, "symmetry": "Au", "relative_intensity": 100, "raman_active": false, "kinetic_energy": "H 92%", "motion": "stretches O–H antisymmetrically"}, {"frequency_cm-1": 3464, "symmetry": "Au", "relative_intensity": 48, "raman_active": false, "kinetic_energy": "H 94%", "motion": "stretches O–H"}, {"frequency_cm-1": 3466, "symmetry": "Ag", "relative_intensity": null, "raman_active": true, "kinetic_energy": "H 95%", "motion": "stretches O–H"}, {"frequency_cm-1": 3479, "symmetry": "Ag", "relative_intensity": null, "raman_active": true, "kinetic_energy": "H 95%", "motion": "stretches O–H"}, {"frequency_cm-1": 3482, "symmetry": "Au", "relative_intensity": 17, "raman_active": false, "kinetic_energy": "H 95%", "motion": "stretches O–H"}, {"frequency_cm-1": 3616, "symmetry": "Au", "relative_intensity": 41, "raman_active": false, "kinetic_energy": "H 94%", "motion": "stretches O–H"}, {"frequency_cm-1": 3618, "symmetry": "Ag", "relative_intensity": null, "raman_active": true, "kinetic_energy": "H 94%", "motion": "stretches O–H"}, {"frequency_cm-1": 3645, "symmetry": "Au", "relative_intensity": 47, "raman_active": false, "kinetic_energy": "H 94%", "motion": "stretches O–H"}, {"frequency_cm-1": 3651, "symmetry": "Ag", "relative_intensity": null, "raman_active": true, "kinetic_energy": "H 94%", "motion": "stretches O–H"}]}, "structure": {"cell": {"a": 5.858, "b": 6.078, "c": 11.143, "alpha": 103.76, "beta": 91.23, "gamma": 99.19}, "sites": [["Na", "2i", 0.2465, 0.4596, 0.0691], ["H", "2i", 0.0928, 0.2479, 0.4947], ["H", "2i", 0.1761, 0.1637, 0.2309], ["H", "2i", 0.1832, 0.8993, 0.0473], ["H", "2i", 0.1801, 0.7894, 0.906], ["H", "2i", 0.2408, 0.3621, 0.8272], ["H", "2i", 0.3644, 0.1642, 0.8366], ["H", "2i", 0.4231, 0.6904, 0.3574], ["H", "2i", 0.432, 0.1593, 0.199], ["H", "2i", 0.4809, 0.2266, 0.4306], ["C", "2i", 0.0571, 0.6888, 0.3503], ["C", "2i", 0.1897, 0.8077, 0.6485], ["C", "2i", 0.2837, 0.7165, 0.4193], ["C", "2i", 0.3385, 0.7643, 0.5413], ["O", "2i", 0.0271, 0.2029, 0.3693], ["O", "2i", 0.0485, 0.6382, 0.2364], ["O", "2i", 0.131, 0.2847, 0.5908], ["O", "2i", 0.1421, 0.7533, 0.9843], ["O", "2i", 0.2781, 0.1572, 0.1621], ["O", "2i", 0.2881, 0.8525, 0.7548], ["O", "2i", 0.3773, 0.3293, 0.8676]], "relaxed_in": "r²SCAN+rVV10", "starting_structure": "a measured one from the Crystallography Open Database"}, "ground_state": {"method": "r²SCAN+rVV10", "program": "dft", "energy_above_hull_meV_per_atom": 103, "magnetic_order": "none"}, "notes_on_the_results": {"notes": ["The second strongest line, at 3370 cm⁻¹, is 91% as strong as the strongest, so a small error could make them change places.", "The Born charges, as means over directions and each element's atoms, are 1.16 for Na, 0.49 for H, 0.69 for C and −1.19 for O. A line's dipole needn't follow from the mean Born charges, since their principal values run from −0.01 to 1.39 for H, from −0.48 to 2.65 for C and from −2.51 to −0.58 for O.", "A proton lies in a short hydrogen bond, which harmonic vibrations describe poorly."]}, "run_times": {"this_property": ["r²SCAN+rVV10 finite-difference Γ-point phonons with their ground state (42 atoms, 30 k-points): 12 min on 16 vCPUs (Intel Xeon).", "r²SCAN DFPT permittivity and Born charges with their ground state (42 atoms, 30 k-points, further k-points of its own for the field's response): 44 s on 16 vCPUs (Intel Xeon).", "Together these used 3.3 vCPU-hours."]}}